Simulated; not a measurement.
{"material": "amorphous SiO₂/largely crystalline HfO₂ with an oxide layer of Ac", "family": "dipole layers between amorphous silica and largely crystalline hafnia", "design": {"dopant": "Ac", "codopant": null, "share": 50}, "added_cations_1e14_per_cm2": {"Ac": 7.26}, "method": "Learned potentials made this structure. NEP89 quenched the two films, and PET-MAD relaxed them, and then, with every mass set to 25 u, melted the middle of the stack at 5000 K, held it at 3200 K for 4.5 ps, cooled it to 1400 K in 9 ps and then to 100 K, and relaxed it. r²SCAN at 500 eV (PAW, Γ point, dipole correction) then relaxed it for up to 12 steps, towards 0.12 eV/Å. Atoms tagged 0 stayed where the potentials put them, and those tagged 2 moved as one body. The undoped stacks' and crystalline oxides' values were calculated beforehand in the DFT code, with the same PAW files. A threshold shift is the vacuum step of a blank, which is the same stack with a layer of HfO₂, less this stack's.", "check_against_measurements": "This method missed its check: for six elements, differences between mean shifts were 0.32 V off, where 0.25 was allowed and predicting no change gives 0.44. That supports a large change's direction, and not its size. The other quantities are unchecked. No measured shift was compared for Ac.", "limits": "There is no silicon channel, gate metal or fixed charge, and the layer was put at the interface by hand. The potentials have no explicit long-range electrostatics. PET-MAD's energies favour large dipoles more than r²SCAN's do, so it probably exaggerates differences between layers. The slab's free faces can set its gap. The melt's height is fixed by an assumed volume for each oxide, which the added thickness mostly repeats.", "note": "This is one small glass. Its step scatters from glass to glass by 0.6 to 1.2 V, depending on the layer, so only the mean of many is a prediction. A state's shares are as the DFT code divides it among the atoms, and another division would give other shares.", "zero_of_the_shifts": "The blank only adds HfO₂ to HfO₂, which should shift nothing, yet its vacuum step lies 0.26 ± 0.05 V from that of the stack with no layer, for an unknown cause. So the zero of these shifts is unsure by about that much, and those from the blank were mostly more negative than the measured ones.", "threshold_shift_of_all_cells_V": {"mean": -0.705, "standard_error": 0.076, "cells": 128, "mean_from_the_stack_with_no_layer": -0.44}, "r2SCAN": {"vacuum_step_hafnia_less_silica_eV": -0.706, "slab_gap_eV": 3.923, "highest_filled_state_shares": {"O": 0.96, "Si": 0.02, "Hf": 0.01, "Ac": 0.02}, "lowest_empty_state_shares": {"O": 0.61, "Si": 0.02, "Hf": 0.2, "Ac": 0.17}, "threshold_shift_V": -0.349, "largest_force_left_eV_per_angstrom": 0.081, "dopants": {"Ac": {"effective_coordination_number": 6.1, "oxygen_bond_angstrom": 2.563, "share_of_its_oxygens_on_Si": 0.47, "share_of_its_oxygens_on_Hf": 0.65}}, "Si_O_Si_bridges": 42, "oxygens_on_one_Si": 13, "O_O_bonds": 0}, "structure_from_the_learned_potentials": {"cell_angstrom": [10.5, 10.5, 30.0], "elements": "O Si O O O Si Si Si Si O O Si O O Si O O Si O O O Si O O O O O Si Si Si O O O O O Si O Si O Si O O O Si Si O O O Si Si O O Si O Si O O O O O O Si O O Si O O O O O O Si Hf O O Hf O Hf O Hf O O Hf O Hf O O O O O Hf Hf Hf O O Hf O O O Hf O Hf O Hf O O O O Hf Hf Hf Hf O Hf O O O Hf O O O O O Hf O Hf O O O O Hf O O O O Hf O O O O O Hf O O O Ac O O Ac Ac O Ac O O O O Ac O Ac O Ac Ac O O", "tags": "00010110100001111010110111100011010001011100000110011110100001100101011122221121112222111111222122112222111122111222211221212211111221112122221111111111111111111111", "positions_angstrom": [[9.705, 2.914, 5.36], [5.353, 4.503, 6.771], [2.316, 9.972, 5.885], [6.182, 3.818, 10.724], [0.91, 6.389, 7.701], [10.488, 6.727, 10.875], [6.503, 6.72, 14.248], [0.956, 6.766, 6.102], [3.976, 7.092, 12.342], [6.154, 0.969, 7.967], [7.594, 1.298, 5.798], [10.492, 2.656, 8.511], [0.578, 3.699, 7.415], [8.021, 8.664, 10.493], [5.09, 2.595, 11.004], [1.273, 7.214, 10.05], [2.307, 10.13, 10.199], [9.18, 1.547, 6.137], [5.024, 10.082, 10.243], [6.654, 5.392, 6.392], [1.5, 3.245, 11.536], [3.594, 9.659, 11.024], [1.204, 1.643, 8.889], [10.189, 7.973, 11.901], [1.061, 8.678, 15.536], [5.974, 1.669, 11.97], [0.046, 5.356, 11.746], [7.882, 5.614, 7.397], [3.874, 9.891, 6.422], [2.011, 6.292, 8.887], [3.988, 5.678, 11.61], [6.522, 6.364, 10.079], [5.508, 2.968, 6.254], [3.852, 8.081, 11.066], [10.183, 0.298, 5.787], [0.75, 9.684, 6.351], [4.953, 0.424, 5.719], [7.846, 7.237, 9.666], [9.308, 1.839, 7.736], [2.763, 4.511, 11.49], [10.236, 10.223, 10.316], [3.848, 3.235, 11.794], [0.666, 5.363, 5.278], [6.073, 1.426, 6.401], [3.725, 6.947, 6.584], [9.153, 5.271, 6.553], [5.13, 4.514, 8.392], [2.309, 4.973, 9.862], [10.46, 3.688, 11.376], [10.303, 4.247, 6.094], [4.221, 5.457, 6.127], [9.972, 3.409, 9.849], [1.018, 0.061, 9.329], [1.478, 0.415, 14.237], [6.319, 4.832, 9.476], [3.804, 10.355, 7.986], [9.488, 3.021, 12.445], [2.442, 7.147, 5.648], [4.506, 8.368, 6.347], [0.769, 9.697, 7.984], [0.193, 8.203, 5.885], [7.593, 0.291, 18.21], [5.444, 7.321, 13.083], [7.91, 7.113, 8.048], [4.909, 0.551, 8.936], [2.833, 7.648, 13.406], [7.689, 4.542, 8.618], [4.508, 1.96, 9.641], [3.37, 6.848, 8.18], [3.622, 10.211, 12.533], [9.197, 6.445, 10.005], [9.364, 9.315, 11.331], [0.858, 6.565, 24.283], [0.849, 2.563, 22.715], [0.857, 5.088, 22.899], [4.356, 1.311, 24.295], [5.974, 9.254, 21.084], [0.959, 2.798, 20.615], [2.607, 5.414, 24.715], [2.004, 7.96, 17.319], [4.923, 10.077, 14.728], [8.777, 0.591, 17.183], [6.105, 3.974, 23.189], [6.107, 0.162, 24.721], [0.854, 1.308, 24.295], [7.853, 10.341, 22.901], [3.437, 0.843, 16.293], [6.148, 0.067, 17.388], [2.721, 9.194, 21.022], [2.291, 4.914, 13.089], [4.83, 4.288, 16.251], [3.777, 4.308, 19.644], [7.856, 6.564, 24.286], [4.352, 7.812, 22.707], [0.856, 10.343, 22.893], [0.886, 4.146, 16.922], [2.604, 2.604, 24.669], [7.851, 2.564, 22.709], [9.583, 9.127, 20.983], [2.271, 1.107, 17.857], [6.108, 7.854, 24.663], [7.855, 1.312, 24.293], [4.356, 10.339, 22.906], [2.606, 3.972, 23.193], [1.307, 6.172, 16.722], [7.518, 5.636, 13.662], [6.222, 2.96, 16.904], [1.514, 4.196, 19.086], [6.105, 9.226, 23.191], [9.605, 9.228, 23.179], [5.558, 1.213, 15.785], [2.926, 9.482, 14.516], [9.659, 4.736, 17.998], [4.356, 6.559, 24.29], [2.599, 7.857, 24.66], [9.598, 2.608, 24.671], [7.851, 7.814, 22.7], [0.912, 9.355, 20.161], [2.69, 3.471, 21.194], [9.607, 5.419, 24.713], [4.355, 5.088, 22.9], [4.979, 4.979, 18.131], [9.606, 7.859, 24.65], [4.314, 7.768, 20.479], [4.352, 2.56, 22.71], [2.604, 9.225, 23.185], [9.872, 4.024, 20.84], [8.629, 6.405, 20.003], [0.349, 4.088, 15.032], [1.416, 9.764, 18.143], [7.716, 8.143, 20.478], [9.607, 0.164, 24.711], [6.106, 5.412, 24.714], [3.541, 8.222, 16.053], [1.037, 0.966, 19.92], [10.392, 5.688, 19.57], [2.601, 0.162, 24.714], [6.076, 7.178, 19.621], [7.855, 5.091, 22.898], [0.858, 7.813, 22.696], [6.102, 2.605, 24.664], [9.604, 3.976, 23.194], [5.548, 3.665, 20.538], [3.427, 6.044, 20.426], [4.887, 2.886, 14.693], [5.103, 1.205, 20.667], [7.112, 8.069, 14.902], [5.577, 5.974, 15.417], [0.776, 6.303, 14.207], [7.352, 3.269, 13.301], [2.89, 3.912, 16.34], [7.336, 3.944, 18.962], [7.764, 9.272, 18.815], [3.587, 2.123, 19.007], [8.847, 10.062, 12.643], [7.27, 1.456, 19.319], [6.352, 9.894, 12.852], [0.85, 7.471, 19.239], [2.402, 2.641, 14.055], [3.697, 8.237, 18.62], [5.683, 8.082, 17.19], [9.803, 0.054, 15.143], [0.842, 2.09, 17.003], [7.215, 1.106, 14.582]]}, "structure_after_r2SCAN": {"cell_angstrom": [10.5, 10.5, 30.0], "elements": "O Si O O O Si Si Si Si O O Si O O Si O O Si O O O Si O O O O O Si Si Si O O O O O Si O Si O Si O O O Si Si O O O Si Si O O Si O Si O O O O O O Si O O Si O O O O O O Si Hf O O Hf O Hf O Hf O O Hf O Hf O O O O O Hf Hf Hf O O Hf O O O Hf O Hf O Hf O O O O Hf Hf Hf Hf O Hf O O O Hf O O O O O Hf O Hf O O O O Hf O O O O Hf O O O O O Hf O O O Ac O O Ac Ac O Ac O O O O Ac O Ac O Ac Ac O O", "tags": "00010110100001111010110111100011010001011100000110011110100001100101011122221121112222111111222122112222111122111222211221212211111221112122221111111111111111111111", "positions_angstrom": [[9.705, 2.914, 5.36], [5.353, 4.503, 6.771], [2.316, 9.972, 5.885], [6.171, 3.801, 10.709], [0.91, 6.389, 7.701], [10.484, 6.695, 10.839], [6.529, 6.654, 14.068], [0.956, 6.766, 6.102], [3.97, 7.056, 12.212], [6.154, 0.969, 7.967], [7.594, 1.298, 5.798], [10.492, 2.656, 8.511], [0.578, 3.699, 7.415], [8.043, 8.656, 10.467], [5.083, 2.577, 10.986], [1.279, 7.21, 10.041], [2.331, 10.146, 10.184], [9.18, 1.547, 6.137], [5.059, 10.064, 10.209], [6.654, 5.392, 6.392], [1.475, 3.216, 11.462], [3.624, 9.626, 10.973], [1.204, 1.643, 8.889], [10.191, 7.943, 11.862], [0.976, 8.597, 15.409], [5.967, 1.64, 11.926], [0.025, 5.32, 11.693], [7.882, 5.614, 7.397], [3.874, 9.891, 6.422], [2.011, 6.292, 8.887], [3.981, 5.643, 11.472], [6.526, 6.359, 10.071], [5.508, 2.968, 6.254], [3.858, 8.05, 10.933], [10.183, 0.298, 5.787], [0.75, 9.684, 6.351], [4.953, 0.424, 5.719], [7.852, 7.228, 9.663], [9.308, 1.839, 7.736], [2.743, 4.482, 11.433], [10.252, 10.215, 10.307], [3.822, 3.209, 11.739], [0.666, 5.363, 5.278], [6.073, 1.426, 6.401], [3.725, 6.947, 6.584], [9.153, 5.271, 6.553], [5.13, 4.514, 8.392], [2.268, 4.944, 9.804], [10.435, 3.659, 11.341], [10.303, 4.247, 6.094], [4.221, 5.457, 6.127], [9.943, 3.427, 9.806], [1.029, 0.062, 9.332], [1.475, 0.312, 14.052], [6.316, 4.828, 9.482], [3.804, 10.355, 7.986], [9.456, 2.944, 12.357], [2.442, 7.147, 5.648], [4.506, 8.368, 6.347], [0.769, 9.697, 7.984], [0.193, 8.203, 5.885], [7.492, 0.276, 18.109], [5.44, 7.28, 12.944], [7.91, 7.113, 8.048], [4.909, 0.551, 8.936], [2.823, 7.626, 13.247], [7.689, 4.542, 8.618], [4.492, 1.956, 9.615], [3.37, 6.848, 8.18], [3.699, 10.145, 12.488], [9.205, 6.425, 9.956], [9.383, 9.296, 11.316], [0.706, 6.478, 24.037], [0.698, 2.476, 22.469], [0.706, 5.001, 22.653], [4.204, 1.224, 24.049], [5.84, 9.17, 20.851], [0.814, 2.746, 20.376], [2.456, 5.328, 24.469], [1.906, 7.893, 17.154], [4.955, 9.891, 14.748], [8.665, 0.598, 17.089], [5.954, 3.887, 22.943], [5.956, 0.076, 24.476], [0.703, 1.221, 24.049], [7.702, 10.255, 22.655], [3.334, 0.725, 16.094], [5.994, 0.108, 17.372], [2.565, 9.132, 20.792], [2.282, 4.912, 12.996], [4.744, 4.242, 16.055], [3.648, 4.243, 19.406], [7.705, 6.477, 24.04], [4.201, 7.725, 22.462], [0.704, 10.256, 22.648], [0.767, 4.084, 16.713], [2.453, 2.518, 24.424], [7.7, 2.478, 22.464], [9.444, 9.061, 20.766], [2.145, 1.042, 17.632], [5.957, 7.767, 24.417], [7.704, 1.226, 24.048], [4.205, 10.252, 22.66], [2.454, 3.886, 22.948], [1.215, 6.094, 16.602], [7.557, 5.625, 13.426], [6.15, 2.943, 16.729], [1.372, 4.119, 18.863], [5.954, 9.139, 22.945], [9.453, 9.142, 22.934], [5.479, 1.166, 15.685], [2.927, 9.436, 14.407], [9.536, 4.702, 17.764], [4.205, 6.472, 24.044], [2.448, 7.77, 24.414], [9.447, 2.522, 24.425], [7.7, 7.727, 22.454], [0.765, 9.323, 19.933], [2.534, 3.426, 20.962], [9.455, 5.332, 24.467], [4.204, 5.001, 22.654], [4.87, 4.926, 17.934], [9.455, 7.773, 24.404], [4.187, 7.7, 20.225], [4.201, 2.474, 22.464], [2.453, 9.138, 22.94], [9.735, 3.98, 20.613], [8.525, 6.339, 19.752], [0.246, 4.082, 14.848], [1.292, 9.719, 17.924], [7.586, 8.055, 20.238], [9.456, 0.078, 24.465], [5.955, 5.326, 24.468], [3.434, 8.039, 15.874], [0.889, 0.919, 19.684], [10.295, 5.638, 19.326], [2.45, 0.076, 24.468], [5.955, 7.084, 19.404], [7.704, 5.005, 22.652], [0.707, 7.727, 22.451], [5.951, 2.518, 24.418], [9.452, 3.889, 22.948], [5.386, 3.624, 20.358], [3.258, 5.996, 20.154], [4.786, 2.792, 14.562], [5.014, 1.129, 20.41], [7.15, 7.984, 14.748], [5.618, 5.872, 15.224], [0.737, 6.344, 14.099], [7.346, 3.228, 13.311], [2.801, 3.863, 16.198], [7.223, 3.973, 18.796], [7.663, 9.213, 18.614], [3.435, 2.086, 18.781], [8.867, 10.033, 12.624], [7.21, 1.419, 19.248], [6.375, 9.833, 12.81], [0.72, 7.441, 19.032], [2.298, 2.584, 13.948], [3.604, 8.256, 18.415], [5.604, 8.096, 16.912], [9.81, 0.009, 15.098], [0.769, 1.995, 16.662], [7.136, 1.036, 14.535]]}, "run_times": ["melt and quench of 2 cells with the learned potential PET-MAD, 64 runs (164 atoms): 2,915 to 5,634 s each on 4 vCPUs (AMD EPYC, Intel Xeon).", "r²SCAN relaxation, 128 runs (164 atoms): 361 to 2,056 s each on 16 vCPUs (AMD EPYC, Intel Xeon).", "HSE06 single point, 4 runs (164 atoms): 862 to 1,192 s each on 16 vCPUs (AMD EPYC)."]}